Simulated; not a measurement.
{"formula": "BiMnCr2O8", "space_group": "Cmmm", "property": "Bader charges", "method": {"name": "r²SCAN+U (U = 1.7 eV on Mn and 1 eV on Cr), with Bader's analysis of the density", "program": "our DFT code", "known_error": "In our tests on over 100 crystals, our DFT code's and VASP's mean charges of an element differed by 0.01 e in the median, and by about 0.3 e at most, in perchlorates, where our DFT code's match a calculation with all the electrons."}, "notes": ["Sites are numbered by element in the order of the structure's list, and are given only where an element's atoms differ by 0.05 e or more.", "A Bader charge is not an oxidation state: in a salt it's usually smaller, and in an alloy it also counts how the atoms share the space.", "Our own script averages the atoms' charges, and gives any maximum of the density on a bond between two like atoms of a non-metal or metalloid to those atoms.", "Electrons between the atoms, as in an electride, count as an atom's unless the density has a maximum there.", "The values leave out spin–orbit coupling.", "The remaining notes are on the crystal's structure and ground state.", "r²SCAN+U can choose the wrong magnetic order, or give one to a crystal that really has none."], "caution": "The crystal's structure or ground state is in some doubt; see the notes after the results.", "structure": {"cell": {"a": 6.413, "b": 6.442, "c": 6.115}, "sites": [["Bi", "2a", 0, 0, 0], ["Mn", "2d", 0, 0, 0.5], ["Cr", "4l", 0, 0.5, 0.2642], ["O", "4g", 0.32, 0, 0], ["O", "4h", 0.3021, 0, 0.5], ["O", "8n", 0, 0.1985, 0.2732]], "relaxed_in": "r²SCAN+U (U = 1.7 eV on Mn and 1 eV on Cr)", "starting_structure": "a calculated one from the Alexandria database"}, "values": {"mean_charges_e": {"Bi": 2.66, "Mn": 2.05, "Cr": 2.01, "O": -1.09}, "charges_of_unlike_sites_e": {"O1": -1.14, "O2": -1.03, "O3": -1.1}, "mean_basin_volumes_Å3": {"Bi": 12.2, "Mn": 6.7, "Cr": 7.3, "O": 11.6}}, "ground_state": {"method": "r²SCAN+U", "program": "our DFT code", "energy_above_hull_meV_per_atom": 100, "magnetic_order": "ferrimagnetic"}, "notes_on_the_results": {"notes": ["The remaining notes are on the crystal's structure and ground state.", "The crystal comes out as a metal with its U, which suits insulators: a U favours moments, and an order of charges or orbitals that would open a gap can be missed."]}, "run_times": {"this_property": ["Our DFT code, r²SCAN+U single point with Bader charges (12 atoms, 768 k-points, spin-polarised): 67 s on 16 vCPUs (Intel Xeon)."]}}